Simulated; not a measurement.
{"formula": "Sr2V2O7", "space_group": "P-1", "property": "large polarons", "method": {"name": "r²SCAN, by Fröhlich's model and Feynman's solution of it, from the band masses, the Born charges and the vibrations at Γ", "program": "dft", "known_error": "In our tests on six simple semiconductors and halides, the electrons' coupling lay within 20% of the value that follows from measurements in five (listed by Devreese, arXiv:cond-mat/0004497) and was half of it in CuCl (whose measured phonon we took from memory), and holes, edges of d or f bands and compounds of Pb, Bi or Po weren't tested."}, "notes": ["Masses are in electron masses, at the polar phonons' energy from each band edge, and α is the Fröhlich coupling. The model leaves out short-range forces, which can trap a carrier whatever its α.", "Here k is in the reciprocal vectors of the cell that is given.", "The remaining notes are on the crystal's structure and ground state.", "A crystal with this formula and space group has been made, but this one began from another, predicted structure, and needn't have the same arrangement of atoms.", "In our tests on thirteen oxides of pentavalent V, the gap in r²SCAN was from 13% narrower than the measured one to 30% wider, and more often wider."], "caution": "The crystal's structure or ground state is in some doubt; see the notes after the results.", "structure": {"cell": {"a": 6.844, "b": 7.13, "c": 7.233, "alpha": 88.55, "beta": 63.9, "gamma": 84.57}, "sites": [["Sr", "2i", 0.2142, 0.4235, 0.2256], ["Sr", "2i", 0.2486, 0.8496, 0.8225], ["V", "2i", 0.2193, 0.9405, 0.3467], ["V", "2i", 0.3191, 0.3382, 0.7292], ["O", "2i", 0.0319, 0.9031, 0.6233], ["O", "2i", 0.1496, 0.212, 0.9305], ["O", "2i", 0.1827, 0.4378, 0.599], ["O", "2i", 0.2351, 0.7798, 0.1798], ["O", "2i", 0.3848, 0.1087, 0.2311], ["O", "2i", 0.3891, 0.5122, 0.8412], ["O", "2i", 0.448, 0.8088, 0.4254]], "relaxed_in": "r²SCAN", "starting_structure": "a guess, made by putting other elements into another crystal's structure, and relaxing or resizing it with learned potentials"}, "values": {"electron_frohlich_coupling": 18.0, "electron_polaron_binding_meV": null, "electron_polaron_mass_m_e": null, "hole_frohlich_coupling": 7.8, "hole_polaron_binding_meV": null, "hole_polaron_mass_m_e": null, "mean_longitudinal_polar_phonon_meV": 51}, "ground_state": {"method": "r²SCAN", "program": "dft", "energy_above_hull_meV_per_atom": 14, "magnetic_order": "none"}, "notes_on_the_results": {"notes": ["ε∞ is 3.64 and ε₀ is 13.5, and 1/ε∞ − 1/ε₀, as a mean over directions, is 0.198. The longitudinal polar modes that screen most lie between 23 and 118 meV. One mean stands for them only roughly.", "Electrons, at the zone-boundary point k = (0.5, 0.5, 0): the conductivity mass is 72, and α uses ⟨√m⟩² = 27. Summed over the polar modes, α is 17.98, and with a mean phonon of 51 meV the length √(ħ/2mω) is 1.7 Å. The polaron is bound by 1880 meV, and its mass is 130000. The polaron's binding and mass count as no value, since so strongly coupled a carrier may well trap itself and hop, which a large polaron's model doesn't describe. Many carriers would lie further from the edge than the band was followed, so the conductivity mass and the polaron's mass are rough.", "Holes, at the zone-boundary point k = (0, 0.5, −0.5): the conductivity mass is 4.7, and α uses ⟨√m⟩² = 5.4. Summed over the polar modes, α is 7.80, and with a mean phonon of 53 meV the length √(ħ/2mω) is 3.7 Å. The polaron is bound by 495 meV, and its mass is 260. With the band's anisotropy, the coupling adds to the polaron's mass, to first order, as α = 10.52 would in a round band. By direction and band, the masses run from about 2.0 to 25 or more, so one mass stands for them only roughly. The polaron's binding and mass count as no value, since so strongly coupled a carrier may well trap itself and hop, which a large polaron's model doesn't describe. Many carriers would lie further from the edge than the band was followed, so the conductivity mass and the polaron's mass are rough.", "Each band within 0.12 eV of an edge is calculated out to 0.4 Å⁻¹ from it, and interpolated smoothly between the calculated directions. The conductivity mass is from the carriers' mean squared speed in those bands, by Boltzmann's weights. Their kT is set to two fifths of the phonons' energy, so that a parabolic band's current would be carried at that energy.", "For the coupling and the range of masses, a band is taken as a parabola in each direction, which understates α and the polaron's mass where it flattens further out. Where it doesn't reach the phonons' energy, the parabola is fitted where it comes nearest to that, and is rough. In the coupling, a split-off band counts by its Boltzmann factor at 300 K, or is left out if it's over 0.04 eV away and flat in some direction. A polaron's mass is the conductivity mass times the factor that Feynman's whole solution gives for the ellipsoid that best fits its band.", "The remaining notes are on the crystal's structure and ground state.", "The crystal lies 14 meV per atom above another structure of this formula, in space group P4_1."]}, "run_times": {"this_property": ["r²SCAN DFPT Γ-point phonons, permittivity and Born charges with their ground state (22 atoms, 36 k-points, further k-points of its own for the field's response): 59 s on 16 vCPUs (Intel Xeon).", "r²SCAN single point with band energies, 2 runs (22 atoms, 36 k-points, bands at 189 k-points): 19 to 31 s each on 16 vCPUs (Intel Xeon).", "Together these used 29 vCPU-minutes."]}}